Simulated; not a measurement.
{"formula": "Hf6NiAl2", "space_group": "P-62m", "property": "orbital make-up of the electronic states", "method": {"name": "r²SCAN, with Löwdin's projections of the states", "program": "our DFT code", "known_error": "In our tests on 61 crystals, our DFT code and VASP agreed within 0.05 eV on a centre and 1 point on a share nine times in ten, but another choice of orbitals often changes a share by 10 to 60% of itself, and typically moves a centre by 0.1 eV, or by 0.3 for an early metal's d and 0.7 for a metal's p."}, "notes": ["Our DFT code projects the states on free atoms' orbitals, made orthogonal by Löwdin's method, and our own script averages over energy, so counts and shares are approximate.", "A shell's centre is the mean energy of the middle 80% of its filled states, over all its element's atoms, and its marks are the means around their 10% and 90% points. Its count includes its share of the bonds, so a formally empty shell has one too.", "Energies are from the Fermi level, and states are counted down to −12 eV, or −17 for Hf 5d and Al 3p. A shell may have gaps between its marks, so its centre is a mean and needn't be a level. Weight in a distant band can pull a mark far out, and the centre too.", "Densities of states are of both spins, and are converged to about 5%, except beside narrow peaks and in dips. Those at the Fermi level are averaged over about 0.1 eV, so beside a steep edge they take in its tail.", "The rest of the states lies in shells that aren't named, such as most elements' outer s, or in no orbital, as between the atoms. Most metals' empty p shells aren't projected on, so their neighbours' counts and shares take in part of that weight.", "These states are calculated without spin–orbit coupling, which would split Hf 5d."], "values": {"filled_shells": {"Hf 5d": {"electrons_per_atom": 3.0, "centre_eV": -1.65, "lower_mark_eV": -4.1, "upper_mark_eV": -0.3}, "Ni 3d": {"electrons_per_atom": 8.7, "centre_eV": -2.73, "lower_mark_eV": -3.4, "upper_mark_eV": -1.6}, "Al 3p": {"electrons_per_atom": 2.4, "centre_eV": -2.27, "lower_mark_eV": -5.2, "upper_mark_eV": -0.5}}, "states_at_the_fermi_level_per_eV_per_atom": 0.8, "mean_states_per_eV_per_atom_in_ranges_from_the_fermi_level": {"−1.5 to 0 eV": 1.05, "−0.3 to 0 eV": 1.09, "0 to 0.3 eV": 0.65, "0 to 1.5 eV": 0.63}, "shares_at_the_fermi_level_percent": {"Hf 5d": 76, "Al 3p": 8, "Ni 3d": 4, "the rest": 12}, "states_at_the_fermi_level_per_eV_per_atom_of_its_element": {"Hf 5d": 0.91, "Ni 3d": 0.31, "Al 3p": 0.29}}, "structure": {"cell": {"a": 7.816, "c": 3.312}, "sites": [["Hf", "3f", 0.3994, 0, 0], ["Hf", "3g", 0.7466, 0, 0.5], ["Ni", "1a", 0, 0, 0], ["Al", "2d", "1/3", "2/3", 0.5]], "relaxed_in": "r²SCAN", "starting_structure": "a calculated one from the Materials Project"}, "ground_state": {"method": "r²SCAN", "program": "our DFT code", "energy_above_hull_meV_per_atom": 0, "magnetic_order": "none"}, "notes_on_the_results": {"notes": ["Within 1.5 eV of the Fermi level the density of states, per eV and atom and averaged over about 0.1 eV, is highest (1.43) at −0.65 eV. It stays above half of that from −1.78 to +0.08 eV, which reaches beyond those 1.5 eV. Within 1.5 eV of the Fermi level it is lowest (0.54) at +1.00 eV."]}, "run_times": {"this_property": ["Our DFT code, r²SCAN single point with density of states (9 atoms, 396 k-points, 2,000-point k-mesh for the density of states): 44 s on 16 vCPUs (AMD EPYC)."]}}